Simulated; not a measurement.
{"about": "The threshold displacement energy is the least kinetic energy that one atom of a crystal has to be given for a defect to be left behind. It decides which ions and electrons damage the crystal in plasma etching, ion implantation and electron microscopy, and it depends strongly on the direction of the kick.", "case": "Ga, bonded to 4 As, in InGaAs2 (CuAu-ordered zinc blende structure), kicked in one direction (about 3° off [0 0 1], 55° from pointing at a bonded neighbour)", "series": ["Displacing Ga, bonded to 4 As, in InGaAs2 (CuAu-ordered zinc blende structure), as the kick's direction (indexed in pseudo-cubic axes) changes", "Displacing an atom X, bonded to 4 Z, in crystals AXZ2 of the CuAu-ordered zinc blende structure, with the kick's direction fixed (about 3° off [0 0 1], 55° from pointing at a bonded neighbour), as the crystal changes"], "method": "Born–Oppenheimer molecular dynamics in r²SCAN, in VASP (plane waves to 300 eV, the PAW files In_d_GW, Ga, As, one mean-value k-point, no spin, and Gaussian smearing of 0.1 eV), in a cell of 144 atoms at the lattice constants of r²SCAN. One atom of the relaxed crystal is given the kick, and our own velocity Verlet integrator moves the atoms on VASP's forces. Friction on the half of the atoms that lie farthest from the kick stands in for the rest of the crystal. A trajectory ends once every atom is back on a site of its own element, though not necessarily its first one, or once the damage has stopped changing. What is left is then relaxed, and counts as damage if an atom is still out of place and the cell lies over 0.5 eV above the perfect one. The kick is raised in strides of 20%, or more while no atom gets far, and the first stride that leaves damage is halved. Where an atom first went over 1.8 bonds and came back, at under two thirds of the threshold, the kicks 9.5% on either side are tried too. This ordered crystal stands in for the alloy in chips, which is random.", "limits": "The nuclei are classical and start at rest, with no thermal or zero-point motion, which would blur the threshold. The electrons stay in their lowest state without spin, so excited states and doping play no part. The cell as a whole is neutral, though a vacancy and an interstitial in it can take opposite charges. Damage counts as lasting if it's still there at the end, however small the barrier to its healing, so much of it may not survive at room temperature. A stronger kick doesn't always leave more damage, and a narrow window of damage can be missed between the kicks that were tried, or below them.", "tests_of_the_method": "The cell's size, the friction and the rules for ending a trajectory were tested without DFT, on 180 thresholds in eight classical models of Si, diamond, SiC, GaN, CdTe, quartz and MgO, against longer runs in cells of about 4,000 atoms with no friction, and with the damage relaxed in both. Of the thresholds for any damage, 60% were the same and 86% within 20%, but 8% differed by over a factor of 1.5, and those for a vacancy and an interstitial did about as well. In the same models a search in steps of 9.5% found a lower window of damage in a tenth of the cases, a median 30% lower. The PAW files' errors at short range are from two free atoms' energy in r²SCAN, in VASP at 400 eV, less that with all electrons, in PySCF. Of 24 relaxed vacancy–interstitial pairs that were drawn at random (in Al2O3, AlN, GaAs, Ge, MgO, Si3N4, SiC, SiGe, SiO2), and run for 0.5 ps at about 250 K, 24 lasted. ", "lab_check": "In tetrahedral semiconductors this method passed its check against measurements. It sets r²SCAN's least threshold for a vacancy and an interstitial, over 10 to 16 directions, against one study's least threshold for each atom, as measured by irradiation with electrons: Si in Si, 10.4 against 12.9 eV (−19%, Loferski and Rappaport, Phys. Rev. 111, 432 (1958)); Ge in Ge, 9.52 against 14.5 eV (−34%, Loferski and Rappaport, Phys. Rev. 111, 432 (1958)); C in diamond, 31.1 against 35 eV (−11%, Phys. Rev. B 14, 3690 (1976)); C in SiC (3C), 18 against 21 eV (−14%, Limoge, C. R. Physique 9, 370 (2008)); As in GaAs, 10.4 against 10 eV (+4%, Barry et al., IEEE Trans. Nucl. Sci. 37, 1726 (1990)); P in InP, 10.4 against 8 eV (+30%, Massarani and Bourgoin, Phys. Rev. B 34, 2470 (1986)); Ga in GaN, 23.7 against 19 eV (+25%, IEEE Trans. Nucl. Sci. (2002)). The median error is 19%, against a pass mark of 25%. Of the 13 pairs whose measured values differ by a factor of 1.5 or more, 11 are in the right order, against a mark of 80%, and the error in their log ratios is 32% of those ratios' size, against a mark of 50%. Our rule for an empty site was changed after InP's first results had been seen. That is 7 of the 14 atoms that were planned, and the rest were left out for their cost and their little use in chips. Indium in InP wasn't among them, as its two measurements disagree (3 to 4 eV, and 6.7), but our 10.4 eV is at least 55% over both, and with 6.7 the pairs' order would just miss its mark. Our damage may be among any element and has to last only a picosecond or less, whereas a measurement is put down to one element, and sees only defects that last far longer.", "crystal_in_r²SCAN": {"name": "InGaAs2 (CuAu-ordered zinc blende structure)", "axes_in_which_directions_are_indexed_Å": {"a": [4.153, 4.153, 0.0], "b": [-4.153, 4.153, 0.0], "c": [0.0, 0.0, 5.921]}, "volume_per_atom_Å³": 25.53, "masses_Da": {"In": 114.82, "Ga": 69.72, "As": 74.92}, "shortest_distance_between_the_supercell's_images_Å": 17.2, "the_struck_atom's_bonds_Å": {"As": [2.48, 2.48, 2.48, 2.48]}, "the_struck_atom's_Bader_charge": 0.68, "mean_Bader_charges": {"In": 0.78, "Ga": 0.68, "As": -0.73}}, "direction": {"name": "about 3° off [0 0 1], 55° from pointing at a bonded neighbour", "unit_vector": [0.04, 0.033, 0.999], "atoms_near_its_line": [{"element": "As", "ahead_Å": 1.29, "aside_Å": 2.12}, {"element": "As", "ahead_Å": 1.43, "aside_Å": 2.03}, {"element": "As", "ahead_Å": 4.47, "aside_Å": 2.26}, {"element": "As", "ahead_Å": 4.64, "aside_Å": 1.9}]}, "threshold_displacement_energy_in_r²SCAN": {"for_any_lasting_damage": {"eV": 13.7, "between_eV": [13.1, 14.3]}, "for_a_vacancy_and_an_interstitial": {"eV": 13.7, "between_eV": [13.1, 14.3]}, "about": "Each is the middle of the two kicks that it lies between. The second needs an empty site: one that is left over when as many sites as possible are each given an atom of their own, within 0.8 of their shortest bond, or 0.65 for an atom of another element that has a nearer site. The second is usually sought up to three times the first, or 153 eV. The first also counts switched bonds and swapped atoms, if they cost over 0.5 eV. Either counts damage among any of the crystal's elements, and not only the struck one."}, "kicks_tried_in_r²SCAN": [{"kick_eV": 6.91, "outcome": "no damage: the crystal healed", "farthest_move_of_the_struck_atom_Å": 3.02, "most_kinetic_energy_of_another_atom_eV": 0.6, "fs": 387, "steps": 70, "drift_in_energy_as_percent_of_the_kick": 0.7}, {"kick_eV": 8.29, "outcome": "no damage: the crystal healed", "farthest_move_of_the_struck_atom_Å": 3.45, "most_kinetic_energy_of_another_atom_eV": 0.6, "fs": 389, "steps": 76, "drift_in_energy_as_percent_of_the_kick": 0.5}, {"kick_eV": 9.95, "outcome": "no damage: the crystal healed", "farthest_move_of_the_struck_atom_Å": 3.81, "most_kinetic_energy_of_another_atom_eV": 0.7, "fs": 410, "steps": 83, "drift_in_energy_as_percent_of_the_kick": 0.1}, {"kick_eV": 11.9, "outcome": "no damage: the crystal healed", "farthest_move_of_the_struck_atom_Å": 4.11, "most_kinetic_energy_of_another_atom_eV": 1.2, "fs": 568, "steps": 103, "drift_in_energy_as_percent_of_the_kick": -0.6}, {"kick_eV": 13.1, "outcome": "no damage: the crystal healed", "farthest_move_of_the_struck_atom_Å": 4.46, "most_kinetic_energy_of_another_atom_eV": 1.9, "fs": 801, "steps": 136, "drift_in_energy_as_percent_of_the_kick": -1.2}, {"kick_eV": 14.3, "outcome": "damage (empty sites: 1 Ga; atoms between sites or sharing one: 1 Ga)", "farthest_move_of_the_struck_atom_Å": 6.09, "most_kinetic_energy_of_another_atom_eV": 2.8, "stored_energy_eV": 5.06, "fs": 705, "steps": 128, "drift_in_energy_as_percent_of_the_kick": -1.1}], "course_of_the_weakest_damaging_kick_in_r²SCAN": {"kick_eV": 14.3, "columns": ["fs", "the struck atom's distance from its site, Å", "its kinetic energy, eV", "the cell's potential energy, eV"], "rows": [[6.6, 0.41, 13.65, 0.65], [8.43, 0.52, 13.29, 1.01], [12.17, 0.75, 12.42, 1.84], [18.04, 1.08, 11.08, 3.02], [26.37, 1.53, 9.83, 3.89], [39.6, 2.2, 8.95, 4.35], [58.21, 3.09, 7.58, 5.58], [88.92, 4.16, 1.42, 9.5], [128.84, 4.35, 0.04, 9.53], [198.32, 4.42, 0.05, 10.98], [295.82, 5.03, 0.74, 9.18], [434.85, 5.64, 0.06, 9.1], [652.35, 5.55, 0.03, 8.43]], "highest_potential_energy": {"eV": 10.99, "as_percent_of_the_kick": 77, "fs": 205.8, "the_struck_atom's_distance_from_its_site_Å": 4.44}, "most_kinetic_energy_of_another_atom": {"element": "Ga", "eV": 2.8, "fs": 107.8}, "closest_approaches_Å": {"As–As": 3.03, "As–Ga": 2.09, "As–In": 2.48, "Ga–Ga": 2.02, "Ga–In": 2.89, "In–In": 3.19}, "error_of_the_PAW_files_for_two_free_atoms_that_close_as_percent_of_the_kick": {"As–Ga": 0.1, "Ga–Ga": -0.1}}, "what_it_leaves_in_r²SCAN": {"kick_eV": 14.3, "the_struck_atom_ends": "on another site of its own element, 5.7 Å from its start", "empty_sites": [{"element": "Ga", "from_the_struck_atom's_site_Å": 0.0}], "atoms_out_of_place": 1, "those_atoms": [{"atom": "another Ga (number 97)", "moved_Å": 2.93, "nearest_site": "As", "from_that_site_Å": 2.6, "from_the_nearest_empty_site_or_its_periodic_image_Å": 8.85, "neighbours_Å": [["As", 2.59], ["As", 2.59], ["As", 2.59], ["As", 2.59], ["In", 3.1], ["In", 3.1], ["In", 3.11]]}], "atoms_that_took_a_like_atom's_site": 1, "stored_energy_eV": 5.06, "stored_as_percent_of_the_kick": 35}, "energies_by_method": {"about": "Single points in VASP, without spin, on the r²SCAN structures from the kick of 14.3 eV, each less the perfect cell's energy in the same method. They show how far the methods agree on the energies behind the threshold, and aren't thresholds themselves.", "potential_energy_of_its_highest_frame": {"r²SCAN": {"eV": 10.99}, "PBEsol": {"eV": 9.7, "percent_over_r²SCAN": -11.8}, "RPBE": {"eV": 10.11, "percent_over_r²SCAN": -8.1}, "HSE06": {"eV": 11.38, "percent_over_r²SCAN": 3.5}, "with_other_settings": {"r²SCAN on four k-points": {"eV": 10.95, "percent_over_r²SCAN": -0.4}, "r²SCAN at 500 eV, with the PAW files In_d_GW, Ga_d_GW, As_GW": {"eV": 10.96, "percent_over_r²SCAN": -0.3}}, "the_methods_agree_on_its_sign": true}, "energy_stored_in_the_relaxed_damage": {"r²SCAN": {"eV": 5.06}, "PBEsol": {"eV": 4.25, "percent_over_r²SCAN": -15.9}, "RPBE": {"eV": 4.25, "percent_over_r²SCAN": -15.9}, "HSE06": {"eV": 5.36, "percent_over_r²SCAN": 6.0}, "with_other_settings": {"r²SCAN on four k-points": {"eV": 5.09, "percent_over_r²SCAN": 0.6}, "r²SCAN at 500 eV, with the PAW files In_d_GW, Ga_d_GW, As_GW": {"eV": 5.09, "percent_over_r²SCAN": 0.7}}, "the_methods_agree_on_its_sign": true}, "spin": "In r²SCAN, a start from parallel moments on the atoms around the damage finds no lower state with spin."}, "projectiles_from_r²SCAN's_threshold_for_any_damage": {"about": "The least energy with which each could hand a free atom of this element 13.7 eV, in one head-on collision. These aren't a real ion's thresholds: it loses energy on its way in and pushes on several atoms at once, but in a compound can hand on more by way of another element's atom.", "ions_eV": {"H": 244.0, "He": 66.7, "B": 29.5, "F": 20.4, "Ar": 14.8, "As": 13.7, "Xe": 15.1}, "electron_keV": 329.0}, "structures": {"about": "Lengths are in Å, positions are Cartesian, and atoms are counted from 0.", "primitive_cell": {"symbols": ["In", "Ga", "As", "As"], "cell": [[4.1531, 0.0, 0.0], [0.0, 4.1531, 0.0], [0.0, 0.0, 5.9211]], "positions": [[0.0, 0.0, 0.0], [2.0765, 2.0765, 2.9606], [0.0, 2.0765, 1.5979], [2.0765, 0.0, 4.3232]]}, "struck_atom_of_the_primitive_cell": 1, "supercell_in_primitive_vectors": [[3, 0, 2], [0, 3, 2], [-3, 0, 2]], "struck_atom_of_the_supercell": {"number": 1, "starts_at": [-6.23, 2.077, 14.803]}, "supercell_after_the_kick_of_14.3_eV": {"symbols": ["In", "Ga", "As", "As", "In", "Ga", "As", "As", "In", "Ga", "As", "As", "In", "Ga", "As", "As", "In", "Ga", "As", "As", "In", "Ga", "As", "As", "In", "Ga", "As", "As", "In", "Ga", "As", "As", "In", "Ga", "As", "As", "In", "Ga", "As", "As", "In", "Ga", "As", "As", "In", "Ga", "As", "As", "In", "Ga", "As", "As", "In", "Ga", "As", "As", "In", "Ga", "As", "As", "In", "Ga", "As", "As", "In", "Ga", "As", "As", "In", "Ga", "As", "As", "In", "Ga", "As", "As", "In", "Ga", "As", "As", "In", "Ga", "As", "As", "In", "Ga", "As", "As", "In", "Ga", "As", "As", "In", "Ga", "As", "As", "In", "Ga", "As", "As", "In", "Ga", "As", "As", "In", "Ga", "As", "As", "In", "Ga", "As", "As", "In", "Ga", "As", "As", "In", "Ga", "As", "As", "In", "Ga", "As", "As", "In", "Ga", "As", "As", "In", "Ga", "As", "As", "In", "Ga", "As", "As", "In", "Ga", "As", "As", "In", "Ga", "As", "As"], "cell": [[12.4592, 0.0, 11.8422], [0.0, 12.4592, 11.8422], [-12.4592, 0.0, 11.8422]], "positions": [[-8.31, 0.11, 11.93], [-6.23, 2.08, 20.54], [-8.13, 2.08, 13.61], [-6.22, 0.18, 15.95], [-8.32, 4.04, 11.93], [-6.23, 6.16, 14.89], [-8.29, 6.2, 13.44], [-6.23, 3.97, 15.95], [-8.18, 4.18, 17.64], [-6.23, 6.38, 20.64], [-8.32, 6.2, 19.35], [-6.23, 4.13, 22.08], [-8.3, 8.31, 17.77], [-6.23, 10.44, 20.75], [-8.3, 10.39, 19.37], [-6.23, 8.35, 22.1], [-4.14, 0.01, 5.94], [-2.07, 2.08, 8.9], [-4.16, 2.07, 7.54], [-2.1, 0.0, 10.25], [-4.14, 0.11, 11.93], [-2.17, 2.07, 14.73], [-4.33, 2.07, 13.61], [-2.1, 0.01, 16.15], [-4.28, -0.03, 17.64], [-2.1, 2.08, 20.66], [-4.14, 2.07, 19.26], [-2.03, 0.0, 22.04], [-4.15, 4.04, 11.93], [-2.1, 6.21, 14.8], [-4.18, 6.2, 13.45], [-2.1, 4.14, 16.15], [-4.28, 4.18, 17.64], [-2.07, 6.25, 20.71], [-4.15, 6.2, 19.34], [-2.04, 4.15, 22.04], [-4.14, 8.25, 11.85], [-2.05, 10.37, 14.81], [-4.15, 10.33, 13.46], [-2.08, 8.29, 16.17], [-4.17, 8.31, 17.77], [-2.08, 10.4, 20.72], [-4.16, 10.38, 19.37], [-2.08, 8.31, 22.08], [-4.14, 8.37, 23.69], [-2.1, 10.4, 26.64], [-4.17, 10.41, 25.29], [-2.08, 8.32, 28.01], [0.04, -0.01, -0.01], [2.17, 2.08, 2.88], [0.03, 2.08, 1.58], [2.1, 0.02, 4.31], [0.04, 0.0, 5.9], [2.1, 2.08, 8.82], [0.0, 2.08, 7.5], [2.03, 0.0, 10.19], [-0.03, -0.01, 11.83], [1.95, 2.08, 14.85], [-0.03, 2.07, 13.42], [2.08, -0.01, 16.16], [-0.04, 0.0, 17.75], [2.06, 2.08, 20.74], [0.0, 2.08, 19.35], [2.11, 0.0, 22.09], [0.04, 4.15, 5.9], [2.07, 6.25, 8.87], [-0.01, 6.23, 7.51], [2.03, 4.15, 10.2], [-0.03, 4.16, 11.83], [2.06, 6.25, 14.81], [-0.01, 6.23, 13.44], [2.08, 4.16, 16.17], [-0.04, 4.15, 17.74], [2.07, 6.21, 20.73], [0.01, 6.23, 19.35], [2.1, 4.15, 22.09], [0.03, 4.16, 23.67], [2.1, 6.21, 26.64], [0.01, 6.23, 25.28], [2.1, 4.14, 27.99], [0.0, 8.31, 11.84], [2.1, 10.4, 14.8], [0.01, 10.38, 13.44], [2.08, 8.32, 16.17], [0.0, 8.31, 17.76], [2.07, 10.36, 20.71], [-0.01, 10.39, 19.35], [2.07, 8.3, 22.08], [0.0, 8.31, 23.68], [2.05, 10.36, 26.65], [-0.01, 10.38, 25.28], [2.08, 8.29, 28.01], [0.0, 8.31, 29.6], [2.08, 10.4, 32.57], [0.01, 10.39, 31.19], [2.07, 8.31, 33.93], [4.28, -0.02, 5.8], [6.23, 2.07, 11.82], [4.14, 2.08, 7.42], [6.23, 0.02, 10.24], [4.04, -0.13, 11.82], [6.23, 2.08, 14.91], [4.18, 2.07, 13.4], [6.23, -0.02, 16.19], [4.14, 0.01, 17.79], [6.23, 2.07, 20.77], [4.15, 2.08, 19.38], [6.23, 0.02, 22.15], [4.04, 4.28, 11.83], [6.23, 6.24, 14.82], [4.15, 6.28, 13.46], [6.23, 4.17, 16.19], [4.14, 4.14, 17.79], [6.23, 6.17, 20.75], [4.15, 6.23, 19.37], [6.22, 4.13, 22.14], [4.14, 8.37, 11.85], [6.23, 10.44, 14.89], [4.18, 10.41, 13.45], [6.23, 8.3, 16.17], [4.16, 8.3, 17.77], [6.23, 10.23, 20.64], [4.15, 10.41, 19.34], [6.23, 8.26, 22.11], [4.14, 8.25, 23.69], [6.23, 10.37, 26.66], [4.15, 10.33, 25.3], [6.23, 8.31, 28.01], [8.42, -0.12, 11.82], [10.51, 2.07, 14.85], [8.28, 2.08, 13.4], [10.38, -0.01, 16.17], [8.42, 4.28, 11.83], [10.4, 6.25, 14.81], [8.31, 6.29, 13.46], [10.38, 4.16, 16.16], [8.32, 4.14, 17.79], [10.38, 6.21, 20.73], [8.3, 6.22, 19.37], [10.35, 4.15, 22.1], [8.3, 8.3, 17.77], [10.39, 10.36, 20.71], [8.32, 10.41, 19.35], [10.39, 8.3, 22.08]]}}, "run_times": ["r²SCAN relaxation of the crystal's own cell in VASP (4 atoms): 435 s on 16 vCPUs (Intel Xeon).", "r²SCAN relaxation in VASP (144 atoms): 983 s on 32 vCPUs (AMD EPYC).", "a leg of a r²SCAN trajectory in VASP, 18 runs (144 atoms): 547 to 3,754 s each on 32 vCPUs (AMD EPYC, Intel Xeon).", "r²SCAN relaxation after a trajectory, in VASP (144 atoms): 834 s on 32 vCPUs (AMD EPYC).", "single points in VASP (r²SCAN, PBEsol, RPBE), 3 runs (144 atoms): 410 to 611 s each on 32 vCPUs (AMD EPYC, Intel Xeon).", "single point in VASP (r²SCAN), 7 runs (144 atoms): 644 to 1,660 s each on 32 vCPUs (AMD EPYC, Intel Xeon).", "single points in VASP (r²SCAN, HSE06), 3 runs (144 atoms): 7,344 to 9,745 s each on 32 vCPUs (AMD EPYC).", "r²SCAN single point in VASP, with Bader's charges by critic2 (144 atoms): 457 s on 32 vCPUs (Intel Xeon)."]}